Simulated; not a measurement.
{"formula": "Tl3LaTb2Te6", "space_group": "C2/m", "property": "refractive index and optical absorption", "method": {"name": "r²SCAN+rVV10 by independent particles, moved to HSE06's gap, without excitons, local fields, phonons or spin–orbit coupling", "program": "our DFT code", "known_error": "We have no test with 4f electrons held in the core, and in our tests on 54 other crystals with direct gaps over 1.2 eV, it missed the refractive index measured below the gap by 3% on average."}, "notes": ["The onsets share the error of HSE06's gap. In our tests on six semiconductors with 4f electrons in the core, HSE06's gap was narrower than the measured one, mostly an edge of absorption, by 0.35 eV on average and by up to 0.6.", "Coordinates of k are in the reciprocal axes of the conventional cell.", "The remaining notes are on the crystal's structure and ground state.", "Tb is calculated as trivalent, with its 4f electrons held in the core, so their moment and levels are left out. Its PAW file is pslibrary's, regenerated with an added f projector that was set by agreement with VASP.", "Without spin–orbit coupling, a narrow gap in r²SCAN+rVV10 of a compound of Sb, Te, Hg or Tl can be too wide as well as too narrow.", "With spin–orbit coupling a gap in r²SCAN+rVV10 is usually too narrow, so it needn't be nearer the real one than the gap without.", "The ground state's values with spin–orbit coupling are our DFT code's without it, plus the changes that VASP finds in r²SCAN, since our DFT code can't add it with our PAW files that hold 4f electrons in the core."], "caution": "Some of these results are doubtful; see the notes after them.", "values": {"refractive_index_at_long_wavelengths": 2.95, "electronic_permittivity": 8.7, "refractive_index_at_589_nm": 3.4, "refractive_index_at_589_nm_by_polarisation": {"along b": 3.38, "at 5° from a": 3.39, "nearly perpendicular to the ab plane": 3.42}, "birefringence_at_long_wavelengths": 0.042, "birefringence_at_589_nm": 0.036, "abbe_number": null, "onset_of_direct_absorption_at_1_per_μm_eV": 2.38, "onset_above_band_gap_eV": 1.31, "onset_of_direct_absorption_at_10_per_μm_eV": 2.93, "direct_absorption_at_589_nm_per_μm": 0.023, "efficiency_of_an_ideal_solar_cell_0.5_μm_thick_by_direct_absorption_percent": 5.5}, "structure": {"cell": {"a": 7.778, "b": 13.464, "c": 8.475, "beta": 107.8}, "sites": [["Tl", "2a", 0, 0, 0], ["Tl", "4g", 0, 0.3369, 0], ["La", "2d", 0, 0.5, 0.5], ["Tb", "4h", 0, 0.1672, 0.5], ["Te", "4i", 0.2278, 0, 0.717], ["Te", "8j", 0.2458, 0.3278, 0.7205]], "relaxed_in": "r²SCAN+rVV10", "starting_structure": "a calculated one from the Alexandria database"}, "ground_state": {"method": "r²SCAN+rVV10", "program": "our DFT code", "energy_above_hull_meV_per_atom": 3, "magnetic_order_without_4f_moments": "none"}, "notes_on_the_results": {"notes": ["Every transition is moved up by 0.33 eV, which makes the least direct gap 1.81 eV, as in HSE06. The band gap in HSE06 is 1.07 eV, and without phonons nothing is absorbed between the two.", "The transition across r²SCAN+rVV10's least direct gap, at the zone-boundary point k = (0, 0, 0.5), is forbidden or nearly so: its Kane energy 2|p|²/m is under 0.01 eV. The first transition at that point whose mean Kane energy is 1 eV or more lies 1.14 eV higher.", "Direct absorption that is under 1 per μm, but can still matter in a thick piece, begins at the least direct gap of 1.81 eV.", "The polarisations' onsets lie close together: their spread, from where one reaches 1 per μm to where all do, is 0.05 eV.", "Up to 9 eV, the mean ε₂, smoothed by 0.1 eV, has peaks of 14 at 3.2 eV and 18 at 4.5 eV.", "Light of 589 nm lies above the direct gap, so the index there is the real part of a complex one, which we haven't tested and which can change fast with the wavelength. The mean index rises by 0.5213 from 656 to 486 nm, for an Abbe number of 4.6, which doesn't count, since the crystal absorbs at or near those wavelengths.", "Sunlight (AM1.5G) offers 44.9 mA/cm² above the band gap of 1.07 eV, of which a film 500 nm thick on a mirror, with no reflection at its front, absorbs 8.2 by direct transitions. With only the radiative loss of a perfect absorber with that gap, a film's efficiency would be 5.5%. With so indirect a gap a real film also absorbs with a phonon's help, as silicon does, and could be far more efficient.", "If p, d or f levels of Tl and Te form a band edge, spin–orbit coupling mixes them, which can brighten a weak or forbidden transition, though not one that parity forbids. The 4f electrons of Tb are held in the core, so every transition from or to them is missing, and the real crystal can absorb light below these onsets. r²SCAN+rVV10 misplaces the f levels of La, so the transitions from or to them are unreliable.", "Spin–orbit coupling, which is left out, narrows the least direct gap by an estimated 0.19 eV, and may move the onsets by as much. The absorption at 589 nm could then be much stronger.", "The remaining notes are on the crystal's structure and ground state.", "The ground state's band edges weren't searched for again with spin–orbit coupling, so its gap with that may be too wide."]}, "run_times": {"this_property": ["Our DFT code, HSE06 single point with band energies (12 atoms, 36 k-points, bands at 4 k-points): 2.4 min on 32 vCPUs (Intel Xeon).", "Our DFT code, r²SCAN+rVV10 single point with independent-particle optics (12 atoms, 100 k-points, 178 bands, k·p interpolation between the k-points): 75 s on 16 vCPUs (Intel Xeon).", "Our DFT code, r²SCAN+rVV10 single point with independent-particle optics (12 atoms, 100 k-points, 1 k-point for the optics, 43 empty bands): 38 s on 16 vCPUs (Intel Xeon).", "Together these used 1.8 vCPU-hours."]}}